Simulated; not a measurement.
{"formula": "KBa2CrCl8", "space_group": "P-1", "property": "relaxed structure and formation energy", "method": {"name": "r²SCAN+U+rVV10 (U = 1 eV on Cr)", "program": "dft", "known_error": "On oxides and halides with a U in our tests, it missed measured formation enthalpies by 0.03 eV per atom and volumes by 2% on average. Its competing phases and elements may have used any of our builds. Put on one zero, their energies agreed within 0.13 meV per atom in nine of ten, but about one magnetic run in fifty ended in another state."}, "notes": ["A learned potential took the relaxation's first steps, and DFT finished it. No distortion of lower symmetry was looked for, except any that an order of spins or orbitals brings, so the crystal may be unstable against one.", "The hull is built from a list of measured and predicted phases of these elements, in the same method. Most of those were relaxed by a learned potential and then loosely by DFT, which in a few left the potential's cell as it was.", "The energies of the metals with a U, and of O₂, F₂ and Cl₂, each have a shift that is fitted to measured formation enthalpies.", "A label such as Cl1 counts that element's sites, in the structure's order.", "The formation energy is relative to bcc K, bcc Ba, Cr's fitted energy and Cl₂'s fitted energy.", "Our list of phases has no other structure of this formula, so none was compared.", "Its gap is called direct or indirect in the zone of the magnetic cell, which is twice as large as the crystal's primitive cell and folds its bands.", "In our tests on five chlorides and bromides, the gap in r²SCAN with a U was up to 1.5 eV too narrow.", "r²SCAN+U+rVV10 can choose the wrong magnetic order, or give one to a crystal that really has none."], "caution": "Some of these results are doubtful; see the notes after them.", "values": {"formation_energy_eV_per_atom": -2.277, "energy_above_hull_meV_per_atom": 62, "band_gap_eV": 2.53, "gap_is_direct": true, "least_direct_gap_eV": 2.53, "density_g_per_cm3": 3.27, "volume_Å3_per_atom": 27.48, "magnetic_order": "antiferromagnetic", "kind_of_order_is_decided_in_this_method": true, "net_moment_μB_per_formula_unit": 0.0, "dimensions_of_bonding": 3, "is_polar": false, "nearest_neighbours_Å": {"Cr–Cl": 2.34, "Ba–Cl": 2.97, "K–Cl": 3.04}, "neighbours": {"K": "8 Cl (2 at 3.04, 2 at 3.38 and 4 at 3.60 Å) [2 more Cl at 4.10 Å]", "Ba": "9 Cl at 2.97 to 3.42 Å [1 more Cl at 3.92 Å]", "Cr": "6 Cl (2 at 2.34, 2 at 2.35 and 2 at 2.38 Å) [CrCl₆ octahedron]", "Cl1 and Cl2": "1 Cr at 2.34 to 2.35 Å, 2 Ba at 3.19 to 3.33 Å and 1 K at 3.38 to 3.60 Å", "Cl3": "1 Cr at 2.38 Å, 3 Ba (1 at 3.34, 1 at 3.39 and 1 at 3.42 Å) and 1 K at 3.60 Å", "Cl4": "2 Ba at 2.97 and 2.98 Å and 1 K at 3.04 Å"}, "lowest_mixture_of_other_formulas": [{"formula": "BaCl2", "space_group": "Pnma", "share_of_atoms": 0.5, "formation_energy_eV_per_atom": -2.955, "structure_is_from": "the Materials Project"}, {"formula": "K3Cr2Cl9", "space_group": "P6_3/mmc", "share_of_atoms": 0.389, "formation_energy_eV_per_atom": -1.809, "structure_is_by_analogy": true}, {"formula": "CrCl3", "space_group": "R-3", "share_of_atoms": 0.111, "formation_energy_eV_per_atom": -1.428, "structure_is_from": "the Materials Project"}], "energy_above_that_mixture_meV_per_atom": 62}, "structure": {"cell": {"a": 6.645, "b": 5.94, "c": 9.122, "alpha": 66.72, "beta": 89.03, "gamma": 85.53}, "sites": [["K", "1a", 0, 0, 0], ["Ba", "2i", 0.4863, 0.6135, 0.7151], ["Cr", "1g", 0, 0.5, 0.5], ["Cl", "2i", 0.0122, 0.4114, 0.27], ["Cl", "2i", 0.2449, 0.7789, 0.3855], ["Cl", "2i", 0.2595, 0.1844, 0.6256], ["Cl", "2i", 0.6216, 0.7614, 0.9713]], "relaxed_in": "r²SCAN+U+rVV10 (U = 1 eV on Cr)", "before_relaxation": {"source": "a calculated one from the Alexandria database", "space_group": "P-1", "cell": {"a": 6.726, "b": 7.346, "c": 8.957, "alpha": 67.68, "beta": 87.58, "gamma": 80.26}, "sites": [["K", "1a", 0, 0, 0], ["Ba", "2i", 0.4737, 0.5494, 0.7285], ["Cr", "1g", 0, 0.5, 0.5], ["Cl", "2i", 0.0114, 0.4662, 0.2447], ["Cl", "2i", 0.2028, 0.7515, 0.3946], ["Cl", "2i", 0.2899, 0.2555, 0.5911], ["Cl", "2i", 0.4225, 0.7826, 0.9463]]}}, "notes_on_the_results": {"notes": ["The crystal's relaxation moved far from the starting structure.", "Through its 9 Cl, Ba shares faces with 1 Ba and 2 Cr, edges with 2 Ba, and corners with 4 Ba and 1 Cr. Through its 6 Cl, Cr shares faces with 4 Ba, and corners with 2 Ba. That count leaves out K.", "Occupations of the d shells' natural orbitals, out of 1 for each spin, with U = 1 eV on Cr: Cr, majority 0.99 × 2, 0.98, 0.38, 0.36 and minority 0.26, 0.25, 0.08 × 3."]}, "run_times": {"relaxation_and_ground_state": ["The learned potential PET-OMat, first guess at the structure, which DFT may not use (12 atoms): 11 s on 4 vCPUs (AMD EPYC).", "r²SCAN+U+rVV10 single point, 22 runs (spin-polarised): from 7 s (12 atoms, 32 k-points, light settings) to 51 s (24 atoms, 72 k-points) on 16 vCPUs (Intel Xeon), summing to 6.7 min.", "r²SCAN+U+rVV10 single point (12 atoms, 32 k-points, light settings): 18 s on 4 vCPUs (Intel Xeon).", "r²SCAN+U+rVV10 relaxation, 2 runs (12 atoms, spin-polarised): 15 s (32 k-points, 2 steps) and 38 s (30 k-points, 12 steps) on 16 vCPUs (Intel Xeon).", "r²SCAN+U+rVV10 single point with band energies, 3 runs (24 atoms, 72 k-points, spin-polarised): from 44 s (bands at 15 k-points) to 72 s (bands at 76 k-points) on 16 vCPUs (Intel Xeon), summing to 3.1 min.", "Together these used 2.9 vCPU-hours."]}}